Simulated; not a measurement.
{"formula": "TaO(AsO4)", "space_group": "P4/n", "property": "Seebeck coefficient against doping and temperature", "of": {"carriers": "holes"}, "method": {"name": "Boltzmann equation at a constant relaxation time, on HSE06's bands with spin–orbit coupling, as our own script fitted them to its levels and r²SCAN's", "program": "The DFT code and BoltzTraP2 26.3.1", "known_error": "In our only tests with gaps over 1 eV in r²SCAN, on three oxides and TiCoSb, whose gaps reach 2.2 eV, it fell short of all 14 measured coefficients, typically by a third."}, "notes": ["BoltzTraP2 interpolated the bands from 170 k-points that symmetry leaves distinct, and misses further points near the edges by about 1 meV.", "Each mass is that of one parabolic band with as many holes and the same conductivity or Seebeck coefficient.", "The values without an axis are for grains of all orientations side by side.", "While one sign of carrier conducts, the coefficient depends on how the relaxation time changes with energy, and not on its length. The second set of values has scattering in proportion to the density of states, which in doped crystals missed measurements by more, nearly always falling short, and sometimes had the wrong sign.", "Doping only moves the Fermi level in the static crystal's bands, which is crude at 10²¹ per cm³. Phonon drag and polarons are left out, and whether the crystal can be so doped or so heated isn't calculated.", "The remaining notes are on the crystal's structure and ground state.", "In a wide-gap oxide of Ti, V, Nb, Ta, Mo or W, the gap in r²SCAN is typically 0 to 15% below the measured edge of absorption, by our tests."], "caution": "Some of these results are doubtful; see the notes after them.", "values": {"net_doping_per_cm3": [1e+18, 1e+19, 1e+20, 1e+21], "seebeck_coefficient_microvolt_per_K": {"300 K": [784, 585, 387, 192], "600 K": [852, 654, 456, 259], "900 K": [888, 690, 491, 293]}, "seebeck_coefficient_with_scattering_by_density_of_states_microvolt_per_K": {"300 K": [753, 554, 357, 168], "600 K": [836, 638, 440, 246], "900 K": [879, 681, 483, 286]}, "seebeck_coefficient_by_axis_microvolt_per_K": {"a": {"300 K": [766, 567, 369, 175], "600 K": [833, 634, 436, 240], "900 K": [871, 673, 474, 277]}, "c": {"300 K": [796, 598, 399, 204], "600 K": [863, 664, 466, 268], "900 K": [896, 697, 499, 301]}}, "conductivity_over_relaxation_time_1e18_per_ohm_m_s": {"300 K": [0.0067, 0.067, 0.66, 6.4], "600 K": [0.0058, 0.058, 0.58, 5.6], "900 K": [0.0053, 0.053, 0.53, 5.2]}, "conductivity_over_relaxation_time_by_axis_1e18_per_ohm_m_s": {"a": {"300 K": [0.004, 0.04, 0.4, 3.7], "600 K": [0.003, 0.03, 0.3, 2.8], "900 K": [0.0025, 0.025, 0.25, 2.4]}, "c": {"300 K": [0.012, 0.12, 1.2, 12], "600 K": [0.011, 0.11, 1.1, 11], "900 K": [0.011, 0.11, 1.1, 11]}}, "fermi_level_below_the_valence_band_top_eV": {"300 K": [-0.18, -0.12, -0.06, 0.01], "600 K": [-0.4, -0.28, -0.16, -0.04], "900 K": [-0.65, -0.47, -0.29, -0.1]}, "conductivity_mass_in_electron_masses": {"300 K": [4.2, 4.2, 4.2, 4.4], "600 K": [4.9, 4.9, 4.9, 5.0], "900 K": [5.4, 5.4, 5.4, 5.4]}, "seebeck_mass_in_electron_masses": {"300 K": [9.5, 9.5, 9.4, 9.0], "600 K": [8.0, 8.1, 8.0, 7.9], "900 K": [7.1, 7.1, 7.1, 6.9]}, "highest_power_factor_over_relaxation_time_1e10_W_per_m_K2_s": {"300 K": 24, "600 K": 38, "900 K": 45}, "doping_at_that_power_factor_per_cm3": {"300 K": 1e+21, "600 K": 1e+21, "900 K": 1e+21}, "seebeck_coefficient_at_that_power_factor_microvolt_per_K": {"300 K": 192, "600 K": 259, "900 K": 293}, "gap_of_these_bands_eV": 5.35}, "structure": {"origin_choice": 2, "cell": {"a": 6.61, "c": 3.969}, "sites": [["Ta", "2c", 0.25, 0.25, 0.2747], ["As", "2a", 0.25, 0.75, 0], ["O", "2c", 0.25, 0.25, 0.7348], ["O", "8g", 0.0458, 0.7004, 0.7638]], "relaxed_in": "r²SCAN", "starting_structure": "a calculated one from the Open Quantum Materials Database"}, "ground_state": {"method": "r²SCAN", "program": "dft", "energy_above_hull_meV_per_atom": 15, "magnetic_order": "none"}, "notes_on_the_results": {"notes": ["The bands are r²SCAN's, corrected by a fit to HSE06's own levels at 39 k-points. Near the edges the fit misses a point that is left out of it by about 3 meV, on average.", "The bands have a gap of 5.35 eV, against a gap of 4.13 eV in r²SCAN with spin–orbit coupling.", "Within 0.3 eV of their top, the valence bands have maxima at R (2 valleys, shared by 2 bands), at Z (one valley, 0.05 eV lower), at Z (one valley, 0.07 eV lower) and at a point near k = (0.5, 0.5, 0.33) (2 valleys, 0.07 eV lower). Here k is in the reciprocal axes of the conventional cell. Valleys with a barrier of under 15 meV between them count as one.", "The highest power factor is sought among the dopings of 10¹⁷ to 10²¹ per cm³ that give the coefficient the carriers' own sign, and leave the Fermi level within 0.5 eV of the gap. At 300, 600 and 900 K it is still rising at one of those limits.", "The remaining notes are on the crystal's structure and ground state.", "The crystal lies 15 meV per atom above another structure of this formula, one from our own calculations in space group Cmc2_1."]}, "run_times": {"this_property": ["r²SCAN+SOC single point with band energies, 5 runs (14 atoms, 48 k-points): from 6 s (bands at 34 k-points) to 30 s (bands at 115 k-points) on 16 vCPUs, summing to 73 s.", "Gaussian-process model of a hybrid's correction to the bands, 3 runs: 1 to 2 s each on 4 vCPUs (Intel Xeon), summing to 4 s.", "HSE06+SOC single point with band energies, 3 runs (14 atoms, 45 k-points, light settings): from 48 s (bands at 12 k-points) to 3.1 min (bands at 9 k-points) on 16 vCPUs, summing to 6.2 min.", "BoltzTraP2, band interpolation and Boltzmann transport (14 atoms, 17 bands, 170 irreducible k-points): 6 s on 4 vCPUs (Intel Xeon).", "BoltzTraP2, band interpolation and search for valleys (14 atoms, 17 bands, 170 irreducible k-points): 3 s on 4 vCPUs (Intel Xeon).", "Together these used 2.0 vCPU-hours."]}}